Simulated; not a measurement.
{"formula": "SrNbO3", "space_group": "I4/mcm", "property": "electric field gradients and quadrupole couplings", "method": {"name": "r²SCAN", "program": "dft", "known_error": "In our tests on 74 crystals, 83 quadrupole couplings of various elements lay typically 10% from the measured ones, and within 25% four times in five, though small ones can be far off."}, "notes": ["The remaining notes are on the crystal's structure and ground state.", "A measured crystal that otherwise matches it is reported with a distortion to a lower symmetry, which the calculated one lacks."], "caution": "Some of these results are doubtful; see the notes after them.", "structure": {"cell": {"a": 5.684, "c": 8.108}, "sites": [["Sr", "4b", 0, 0.5, 0.25], ["Nb", "4c", 0, 0, 0], ["O", "4a", 0, 0, 0.25], ["O", "8h", 0.2201, 0.7201, 0]], "relaxed_in": "r²SCAN", "starting_structure": "a calculated one from the Alexandria database"}, "values": {"sites": null}, "ground_state": {"method": "r²SCAN", "program": "dft", "energy_above_hull_meV_per_atom": 1, "magnetic_order": "none"}, "notes_on_the_results": {"notes": ["The gradients are for atoms at rest. Vzz is the tensor's principal value of largest size, in 10²¹ V/m², and η its asymmetry. C_Q is the size of eQVzz/h, for ⁹³Nb, which has spin 9/2 and Q = −320 mb (Stone, IAEA, INDC(NDS)-0833, 2021). A site's number counts its element's sites in the structure's order. None is given as a value, since a gradient at Nb didn't settle.", "The gradient at Nb didn't settle, since its Vzz of about +0.06 changes by 0.05 on a coarser mesh of k-points.", "Vzz at other sites: Sr −2.21, O1 −0.27, O2 +0.17.", "At another element's site that isn't called unsure, a coarser mesh of k-points may change the gradient by up to a quarter, or by 0.04 × 10²¹ V/m² where it is small."]}, "run_times": {"this_property": ["r²SCAN single point with electric field gradients (10 atoms, 2,800 k-points): 10 s on 16 vCPUs (AMD EPYC).", "r²SCAN single point with electric field gradients (10 atoms, 11×11×11 k-mesh): 19 s on 4 vCPUs (AMD EPYC).", "Together these used 3.9 vCPU-minutes."]}}